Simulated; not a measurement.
{"material": "amorphous As₄₅Se₅₅", "family": "infrared chalcogenide glasses", "design": {"base": "As", "second": "Se", "second_percent": 55, "third": null, "third_percent": 0, "fourth": null, "fourth_percent": 0}, "nominal_atomic_percent": {"As": 45.0, "Se": 55.0}, "method": "One cell of this glass, which learned potentials quenched from the melt and DFT then relaxed. One cell's values scatter about the glass's. The melts were cooled under a load, which was chosen to bring six trial glasses near their measured densities. So fast a quench leaves more disorder than a real glass has, and the composition may really crystallise or unmix. VASP then calculated the cells in r²SCAN+rVV10 at one k-point, without spin. A cell counts as relaxed if no force is over 0.15 eV/Å. A learned potential proposes how the ions follow a strain or a field, and directions in which it slides are pinned. That can leave one cell's modulus a fifth too high. The moduli are Voigt's averages, an upper bound. Neighbours are counted within 0.4 Å of the sum of their covalent radii but not across four-membered rings, and their means are over the atoms. The mean bond length averages each kind of bond's median. The formation energy is from the elements' crystals and molecules, whose runs had their own cutoff and k-meshes, with no correction. The electrons' responses are plain r²SCAN's. The spectrum is of independent electrons on a finer mesh, with the empty bands raised by HSE06's shift. Tauc's line is fitted where α is 100,000 to 400,000 per cm. The index is at 1550 nm, from that spectrum alone. The index leaves out the defects' absorption, below the Tauc gap or under 0.25 eV in r²SCAN. A nearly gapless cell's index can be a fifth from the others'.", "check_against_measurements": {"summary": "Against measurements on chalcogenide films and glasses, this method's mean error, and its root-mean-square error in a change, were: density 3% low and 4% (32 cases, and 1 with no value); Young's modulus 14% low and 20% (32 cases); index 7% high and 11% (18 cases); dielectric constant κ 4% high and 24% (8 cases, and 2 with no value); Tauc gap 22% low and 29% (27 cases). Over amorphous materials of all sorts, they were 1% high and 2% for 50 bond lengths, and 1% high and 13% for 53 coordination numbers. Between like materials the Tauc gap did no better than predicting no change. There were too few cases to judge dielectric constant κ. No formation energy or thermal conductivity was compared.", "properties": {"density": {"bar": "met", "least_change_taken_as_resolved": "10%"}, "Young's modulus": {"bar": "missed, with an error in a change of 20%, against a bar of 13% and 44% for predicting no change", "least_change_taken_as_resolved": "22%"}, "refractive index": {"bar": "missed, with an error in a change of 11%, against a bar of 3.5% and 22% for predicting no change", "least_change_taken_as_resolved": "13%"}, "mean bond length": {"bar": "missed, with an error in a change of 2.7% among films, against a bar of 2% and 22% for predicting no change", "least_change_taken_as_resolved": "4%"}, "mean coordination number": {"bar": "missed, with an error in a change of 13% (15% among films), against a bar of 10% and 69% for predicting no change", "least_change_taken_as_resolved": "17%"}}, "failed": {"Tauc gap, between like materials": "an error in a change of 29%, against a bar of 9% and 24% for predicting no change"}}, "atoms_in_the_cell": {"As": 44, "Se": 54}, "density_g_per_cm3": 4.415, "youngs_modulus_gpa": 13.282, "mean_coordination": 2.469, "mean_bond_length_angstrom": 2.436, "formation_energy_ev_per_atom": -0.022, "static_dielectric_constant": 12.544, "refractive_index": 2.946, "tauc_gap_ev": 1.442, "bulk_modulus_gpa": 12.667, "shear_modulus_gpa": 5.011, "electronic_dielectric_constant": 8.22, "hse06_gap_between_levels_at_gamma_ev": 1.495, "failures": [], "structure_from_the_learned_potential": {"cubic_cell_side_angstrom": 14.162, "positions_angstrom": {"As": [[13.884, 3.168, 2.989], [13.829, 2.602, 9.04], [12.063, 3.967, 7.92], [0.431, 8.144, 0.619], [6.576, 12.307, 3.692], [3.633, 3.191, 1.704], [9.669, 9.873, 9.342], [3.158, 0.194, 7.836], [5.592, 8.247, 4.362], [1.145, 13.812, 4.151], [8.662, 0.095, 12.726], [13.785, 5.57, 2.35], [8.892, 5.24, 12.385], [8.574, 8.368, 12.386], [10.911, 1.818, 7.288], [1.172, 12.56, 6.451], [3.709, 11.269, 2.885], [10.633, 9.503, 11.654], [3.267, 7.599, 9.919], [8.745, 3.223, 9.683], [9.566, 5.718, 5.411], [6.902, 3.835, 2.431], [7.618, 7.172, 7.665], [1.156, 8.479, 7.049], [13.226, 14.084, 9.429], [5.786, 3.551, 11.586], [0.446, 8.666, 3.1], [11.812, 10.957, 3.157], [10.928, 13.435, 0.789], [11.804, 3.572, 4.368], [10.368, 4.256, 2.424], [11.726, 4.494, 0.246], [6.446, 13.86, 7.844], [4.024, 7.969, 13.688], [13.966, 8.735, 10.458], [12.06, 10.673, 7.458], [7.435, 12.561, 11.288], [4.495, 4.686, 5.04], [3.778, 13.114, 11.353], [2.724, 3.911, 9.673], [13.471, 14.134, 6.916], [6.049, 10.521, 14.115], [9.022, 11.6, 5.43], [3.396, 13.719, 0.509]], "Se": [[5.074, 9.523, 12.128], [2.772, 5.913, 8.266], [0.956, 6.526, 4.064], [8.446, 13.299, 0.769], [1.455, 7.237, 11.475], [6.669, 3.623, 4.818], [14.141, 10.469, 5.991], [2.544, 0.63, 10.136], [5.668, 1.878, 1.7], [8.217, 13.781, 4.662], [5.056, 1.613, 7.328], [1.142, 5.83, 0.522], [1.419, 11.96, 2.617], [2.419, 9.594, 8.75], [11.985, 5.832, 5.129], [6.753, 4.851, 13.399], [3.546, 9.577, 4.654], [11.808, 11.209, 0.749], [8.611, 2.477, 7.406], [9.199, 8.004, 6.032], [3.786, 4.855, 11.73], [6.722, 10.86, 5.647], [4.438, 13.283, 4.089], [10.958, 0.746, 9.447], [13.134, 0.044, 3.525], [2.094, 1.583, 0.804], [10.248, 3.31, 13.006], [12.747, 2.435, 0.969], [7.384, 9.11, 9.078], [13.443, 7.702, 8.335], [10.451, 4.953, 9.373], [12.181, 8.577, 3.205], [8.413, 10.379, 13.678], [4.626, 6.257, 3.22], [1.971, 12.829, 12.971], [10.958, 13.521, 12.547], [9.424, 10.531, 3.3], [2.988, 3.071, 4.033], [5.853, 8.413, 1.107], [9.125, 12.173, 9.594], [11.591, 12.751, 6.362], [2.405, 9.511, 0.354], [1.23, 2.772, 7.315], [9.129, 6.176, 3.06], [6.632, 0.406, 10.164], [5.415, 7.441, 6.661], [12.88, 11.489, 9.487], [0.58, 3.973, 10.766], [9.576, 6.849, 14.029], [6.77, 4.626, 9.624], [12.061, 7.576, 11.413], [4.56, 12.365, 8.053], [8.897, 2.427, 2.255], [5.016, 0.282, 12.986]]}}, "structure_relaxed_by_dft": {"cubic_cell_side_angstrom": 14.168, "positions_angstrom": {"As": [[14.069, 3.025, 2.738], [13.655, 2.735, 9.112], [11.886, 4.141, 7.98], [0.492, 8.222, 0.609], [6.633, 12.132, 3.838], [3.798, 3.396, 1.538], [9.746, 9.843, 9.302], [3.059, 0.303, 7.793], [5.764, 8.164, 4.454], [1.32, 13.842, 4.203], [8.385, 0.013, 12.793], [13.87, 5.459, 2.104], [8.794, 5.25, 12.456], [8.707, 8.388, 12.393], [10.723, 1.984, 7.327], [1.15, 12.794, 6.571], [3.817, 11.209, 2.93], [10.75, 9.568, 11.619], [3.295, 7.617, 9.839], [8.573, 3.404, 9.794], [9.817, 5.64, 5.43], [7.058, 3.715, 2.361], [7.799, 7.01, 7.701], [1.115, 8.533, 6.986], [13.1, 0.039, 9.427], [5.652, 3.691, 11.69], [0.504, 8.571, 3.139], [11.748, 10.912, 3.198], [10.708, 13.365, 0.926], [12.064, 3.464, 4.279], [10.504, 4.142, 2.417], [11.716, 4.258, 0.147], [6.351, 13.973, 7.816], [4.128, 7.918, 13.82], [13.998, 8.814, 10.417], [12.133, 10.76, 7.394], [7.373, 12.438, 11.209], [4.601, 4.546, 4.99], [3.41, 13.018, 11.339], [2.588, 3.967, 9.661], [13.386, 0.157, 6.918], [6.134, 10.486, 14.125], [9.098, 11.423, 5.507], [3.165, 13.976, 0.463]], "Se": [[5.192, 9.374, 12.179], [2.675, 5.926, 8.215], [1.006, 6.356, 3.905], [8.224, 13.217, 0.835], [1.491, 7.355, 11.425], [6.713, 3.382, 4.717], [0.034, 10.627, 5.971], [2.327, 0.601, 10.089], [5.693, 1.898, 1.452], [8.352, 13.604, 4.705], [4.99, 1.785, 7.529], [1.262, 5.933, 0.367], [1.493, 11.84, 2.858], [2.471, 9.602, 8.635], [12.221, 5.755, 5.022], [6.612, 5.06, 13.46], [3.726, 9.521, 4.725], [11.729, 11.19, 0.782], [8.444, 2.641, 7.522], [9.416, 7.892, 6.134], [3.638, 4.98, 11.739], [6.805, 10.771, 5.883], [4.558, 13.264, 4.07], [10.825, 0.858, 9.468], [13.325, 0.069, 3.493], [2.206, 2.058, 0.364], [10.02, 3.205, 13.071], [12.671, 2.182, 0.933], [7.512, 8.952, 9.116], [13.441, 7.742, 8.32], [10.319, 5.112, 9.496], [12.232, 8.558, 3.324], [8.498, 10.376, 13.721], [4.791, 6.218, 3.249], [1.639, 13.054, 13.028], [10.764, 13.681, 12.707], [9.384, 10.346, 3.336], [3.059, 3.062, 3.828], [5.966, 8.398, 1.188], [9.164, 12.147, 9.595], [11.585, 12.843, 6.331], [2.505, 9.553, 0.396], [1.076, 2.902, 7.386], [9.268, 6.053, 3.073], [6.547, 0.319, 10.183], [5.568, 7.205, 6.681], [12.92, 11.575, 9.445], [0.482, 4.077, 10.827], [9.713, 6.828, 13.994], [6.585, 4.763, 9.716], [12.167, 7.625, 11.481], [4.442, 12.485, 7.905], [9.021, 2.29, 2.374], [4.832, 0.109, 12.869]]}}, "run_times": ["melt and quench on a learned NEP in LAMMPS, and an anneal on PET-MAD-S 1.6, 6 runs (98 to 102 atoms): 1,092 to 1,535 s each on 4 vCPUs (AMD EPYC).", "r²SCAN+rVV10 relaxation in VASP, 6 runs (98 to 102 atoms): 554 to 2,174 s each on 16 vCPUs (AMD EPYC, Intel Xeon).", "r²SCAN response to a field in VASP, 4 runs (98 to 102 atoms): 1,520 to 2,463 s each on 16 vCPUs (AMD EPYC).", "r²SCAN+rVV10 force constants in VASP, 4 runs (98 to 102 atoms): 531 to 682 s each on 16 vCPUs (AMD EPYC).", "r²SCAN+rVV10 elastic constants in VASP, 6 runs (98 to 102 atoms): 700 to 1,324 s each on 16 vCPUs (AMD EPYC, Intel Xeon).", "HSE06 levels in VASP, 4 runs (98 to 102 atoms): 207 to 293 s each on 16 vCPUs (AMD EPYC, Intel Xeon).", "r²SCAN optical spectrum in VASP, 4 runs (98 to 102 atoms): 321 to 637 s each on 16 vCPUs (AMD EPYC)."]}